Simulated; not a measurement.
{"formula": "CsCu3O2", "space_group": "P-3m1", "property": "phonon spectrum", "method": {"name": "harmonic phonons by finite displacements in r²SCAN", "program": "The DFT code for the forces and phonopy 4.13 for the interpolation, with our own scripts for the force constants and sums", "known_error": "In our tests of r²SCAN on insulators without moments, the highest optical frequency at Γ, without any longitudinal shift, was typically 1.3% from the measured one (91 crystals) and the entropy at 298 K 1.2% (62), with nine in ten within about 6 and 4%, but one soft polar mode was 30% too low."}, "notes": ["The force constants are from frozen waves at 8 distinct wavevectors, on a superlattice that is at least 11 Å across.", "The LO–TO splitting is from Born charges and ε∞ found by perturbation theory with r²SCAN.", "The optical frequencies at Γ are without the shift of the longitudinal modes.", "The sums over the modes are given whether or not the crystal survives to each temperature, and leave out anharmonicity and thermal expansion.", "An instability between the calculated wavevectors could be missed, as could a weak one to a uniform strain.", "The Debye temperature is that of a Debye spectrum with the same mean frequency, and can lie far from the usual one, which rests on the sound waves.", "The dispersion's lines are in the reciprocal axes of the conventional cell, and run from Γ up to the wave that doubles the primitive cell. A point with * is interpolated, which is least sure for the lowest branches, and can make a real mode imaginary. At ζ = 0 the longitudinal modes have their shift for that direction.", "The remaining notes are on the crystal's structure and ground state.", "r²SCAN puts Cu's and Ag's filled d levels too high, so such a compound's gap is typically 0.8 to 1.5 eV too narrow, and can close."], "structure": {"cell": {"a": 5.106, "c": 5.59}, "sites": [["Cs", "1a", 0, 0, 0], ["Cu", "3f", 0.5, 0, 0.5], ["O", "2d", "1/3", "2/3", 0.3047]], "relaxed_in": "r²SCAN", "starting_structure": "a measured one from the Crystallography Open Database"}, "values": {"has_imaginary_modes": false, "highest_frequency_cm-1": 640, "optical_frequencies_at_gamma_cm-1": [43, 43, 78, 113, 132, 132, 192, 192, 242, 459, 459, 512, 569, 569, 628], "highest_longitudinal_frequency_at_gamma_cm-1": 640, "frequencies_at_zone_boundary_cm-1": {"A": [30, 30, 35, 35, 56, 78, 113, 132, 132, 192, 192, 242, 457, 457, 513, 570, 570, 639], "L": [34, 35, 50, 60, 69, 83, 130, 136, 139, 154, 157, 211, 478, 505, 506, 555, 572, 604], "M": [37, 48, 48, 56, 64, 90, 130, 136, 139, 154, 157, 213, 478, 502, 507, 555, 575, 607]}, "dispersion_cm-1": {"(ζ, 0, 0)": {"ζ = 0": [0, 0, 0, 43, 57, 78, 113, 132, 133, 192, 192, 242, 459, 459, 512, 569, 587, 628], "ζ = 1/8*": [12, 15, 26, 45, 62, 77, 114, 130, 132, 188, 189, 238, 461, 463, 513, 567, 585, 625], "ζ = 1/4*": [26, 27, 43, 48, 74, 79, 119, 125, 131, 179, 181, 227, 468, 473, 514, 563, 581, 619], "ζ = 3/8*": [34, 41, 48, 50, 70, 91, 127, 128, 131, 166, 168, 216, 475, 489, 513, 558, 577, 611], "ζ = 1/2": [37, 48, 48, 56, 64, 90, 130, 136, 139, 154, 157, 213, 478, 502, 507, 555, 575, 607]}, "(ζ, ζ, 0)": {"ζ = 0": [0, 0, 0, 43, 57, 78, 113, 132, 133, 192, 192, 242, 459, 459, 512, 569, 587, 628], "ζ = 1/6": [30, 32, 44, 54, 75, 77, 122, 124, 131, 171, 182, 222, 471, 477, 515, 560, 581, 616], "ζ = 1/4*": [40, 47, 48, 65, 75, 78, 120, 130, 141, 146, 179, 206, 482, 493, 511, 552, 582, 604], "ζ = 1/3": [45, 45, 59, 65, 65, 92, 124, 124, 131, 149, 189, 189, 489, 503, 503, 547, 591, 591], "ζ = 1/2": [37, 48, 48, 56, 64, 90, 130, 136, 139, 154, 157, 213, 478, 502, 507, 555, 575, 607]}, "(0, 0, ζ)": {"ζ = 0": [0, 0, 0, 43, 43, 97, 113, 132, 132, 192, 192, 243, 459, 459, 512, 569, 569, 640], "ζ = 1/8*": [9, 9, 17, 43, 43, 95, 113, 132, 132, 192, 192, 243, 459, 459, 512, 569, 569, 640], "ζ = 1/4*": [18, 18, 34, 41, 41, 90, 113, 132, 132, 192, 192, 243, 458, 458, 513, 569, 569, 639], "ζ = 3/8*": [26, 26, 38, 38, 49, 83, 113, 132, 132, 192, 192, 242, 457, 457, 513, 570, 570, 639], "ζ = 1/2": [30, 30, 35, 35, 56, 78, 113, 132, 132, 192, 192, 242, 457, 457, 513, 570, 570, 639]}}, "density_of_states": {"bin_width_cm-1": 40, "percent_of_modes": [10, 20, 5, 18, 9, 5, 0, 0, 0, 0, 0, 6, 10, 4, 8, 5]}, "mean_frequency_cm-1": 249, "mean_frequency_by_element_cm-1": {"Cs": 48, "Cu": 175, "O": 461}, "debye_temperature_of_the_mean_frequency_K": 478, "widest_gap_cm-1": 214, "branch_groups": [{"branches": 6, "range_cm-1": [0, 98], "kinetic_energy_percent": {"Cs": 50, "Cu": 41}}, {"branches": 6, "range_cm-1": [113, 243], "kinetic_energy_percent": {"Cu": 93}}, {"branches": 3, "range_cm-1": [457, 515], "kinetic_energy_percent": {"O": 99}}, {"branches": 3, "range_cm-1": [547, 640], "kinetic_energy_percent": {"O": 69, "Cu": 31}}], "zero_point_energy_meV_per_atom": 46.3, "vibrational_free_energy_meV_per_atom": {"50 K": 45, "100 K": 39, "200 K": 18, "298 K": -12, "600 K": -144, "1000 K": -377}, "vibrational_entropy_J_per_K_mol_atoms": {"50 K": 6.7, "100 K": 14.6, "200 K": 25.7, "298 K": 33.6, "600 K": 49.4, "1000 K": 61.7}, "isochoric_heat_capacity_J_per_K_mol_atoms": {"50 K": 8.9, "100 K": 13.6, "200 K": 18.4, "298 K": 21.1, "600 K": 23.8, "1000 K": 24.5}, "isochoric_specific_heat_at_298_K_J_per_g_K": 0.356, "mean_on_site_force_constant_N_per_m": {"Cs": 21, "Cu": 198, "O": 225}, "rms_displacement_along_one_axis_at_298_K_Å": {"Cs": 0.183, "Cu": 0.137, "O": 0.146}, "rms_displacement_along_one_axis_at_0_K_Å": {"Cs": 0.054, "Cu": 0.051, "O": 0.063}, "rms_displacement_by_axis_at_298_K_Å": {"Cs": {"c": 0.148, "perpendicular to c": 0.199}, "Cu": {"c": 0.156, "perpendicular to c": 0.127}, "O": {"c": 0.153, "perpendicular to c": 0.143}}}, "ground_state": {"method": "r²SCAN", "program": "dft", "energy_above_hull_meV_per_atom": 0, "magnetic_order": "none"}, "notes_on_the_results": {"notes": ["The zone's boundary is listed only where a wave doubles the cell. The softest mode there has 85% of its kinetic energy on Cu and 15% on O, and moves the atoms mostly perpendicular to c."]}, "run_times": {"this_property": ["r²SCAN single point, 9 runs (6 atoms, 6×6×6 k-mesh): 12 to 25 s each on 4 vCPUs, summing to 3.0 min.", "r²SCAN single point, 32 runs: from 6 s (12 atoms, 108 k-points) to 78 s (36 atoms, 36 k-points) on 16 vCPUs, summing to 14 min.", "r²SCAN DFPT permittivity and Born charges with their ground state (6 atoms, 135 k-points, further k-points of its own for the field's response): 39 s on 4 vCPUs (AMD EPYC).", "phonopy, phonon spectrum and thermal properties from given force constants (6 atoms): 2 s on 4 vCPUs (AMD EPYC).", "phonopy, phonon density of states from given force constants (6 atoms): 2 s on 4 vCPUs (AMD EPYC).", "phonopy, phonon dispersion from given force constants (6 atoms): 1 s on 4 vCPUs (AMD EPYC).", "Together these used 4.0 vCPU-hours."]}}